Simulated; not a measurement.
{"series": "Core levels after adsorption of Hf(NMe2)4 on the bare (100) faces of group IV", "what_changes": "the crystal", "about": "These values are gathered from the members' own records, and the series may have further members that aren't given here. A pair of members is compared in the methods that have both. The methods disagree on it if two put it in opposite orders, each by more than any stated margin, and it's otherwise too close to tell if one is within that margin. Signs are counted likewise. A percentage is null where the mean size is within the margin. Agreement between methods doesn't show that they're right.", "quantities": [{"quantity": "Hf 4f7/2 binding energy from the clean face's vacuum level, in eV", "methods_and_checks": ["Plane-wave PAW DFT in VASP 6.6.1, as the difference of total energies with and without a core hole, corrected on a surface for the hole's periodic images. Each functional takes the same structure, which r²SCAN+rVV10 in our DFT code relaxed, mostly from a learned potential's proposal. Each element's binding energies are tied to one measured line, so the functionals' agreement on their size shows little, and it's their changes between members that test them. The runs have a frozen core, and on our test molecules r²SCAN's 2p shifts of Al, Si, P and S were on average 6 to 7% larger than all-electron PySCF's, by up to 0.6 eV, and some metals' were off by as large a share or more. A small shift whose initial- and final-state parts nearly cancel can be off by a larger one. A member with unlike atoms of an element gives the sort that its note names. Unless the quantity names an element, that atom can be of another element from one member to the next, as the one that binds comes first. Outside metals each face has its own zero, its vacuum level, so a change of binding energy between faces includes that of their potentials, and spectra wouldn't show it as it stands. Members can differ in their site and coverage, and their own records have the known errors."], "members": [{"member": "bare Si₀.₅Ge₀.₅(100), with buckled dimers (p(2×2))", "note": "4f7/2 of Hf in Hf(NMe2)4, bonded to 4 N, and to 2 Ge of the surface; its own record has a doubt; its sort is unchecked against measurements. Its energy was slow to settle, probably as electrons drifted into a level that the hole pulls down, so every functional's value may include some or all of that transfer.", "HSE06": 20.81, "PBEsol": 20.43}, {"member": "bare Ge(100), with buckled dimers (p(2×2))", "note": "4f7/2 of Hf in Hf(NMe2)4, bonded to 4 N, and to 2 Ge of the surface; its own record has a doubt; its sort is unchecked against measurements. Its energy was slow to settle, probably as electrons drifted into a level that the hole pulls down, so every functional's value may include some or all of that transfer.", "HSE06": 21.0, "PBEsol": 20.66}]}, {"quantity": "shift from free Hf(NMe2)4's Hf bonded to 4 N, in eV", "methods_and_checks": ["Plane-wave PAW DFT in VASP 6.6.1, as the difference of total energies with and without a core hole, corrected on a surface for the hole's periodic images. Each functional takes the same structure, which r²SCAN+rVV10 in our DFT code relaxed, mostly from a learned potential's proposal. Each element's binding energies are tied to one measured line, so the functionals' agreement on their size shows little, and it's their changes between members that test them. The runs have a frozen core, and on our test molecules r²SCAN's 2p shifts of Al, Si, P and S were on average 6 to 7% larger than all-electron PySCF's, by up to 0.6 eV, and some metals' were off by as large a share or more. A small shift whose initial- and final-state parts nearly cancel can be off by a larger one. A member with unlike atoms of an element gives the sort that its note names. Unless the quantity names an element, that atom can be of another element from one member to the next, as the one that binds comes first. Outside metals each face has its own zero, its vacuum level, so a change of binding energy between faces includes that of their potentials, and spectra wouldn't show it as it stands. Members can differ in their site and coverage, and their own records have the known errors."], "members": [{"member": "bare Si₀.₅Ge₀.₅(100), with buckled dimers (p(2×2))", "note": "4f7/2 of Hf in Hf(NMe2)4, bonded to 4 N, and to 2 Ge of the surface; counted from free Hf(NMe2)4's Hf bonded to 4 N; its own record has a doubt; its sort is unchecked against measurements. Its energy was slow to settle, probably as electrons drifted into a level that the hole pulls down, so every functional's value may include some or all of that transfer.", "HSE06": 0.62, "PBEsol": 0.51}, {"member": "bare Ge(100), with buckled dimers (p(2×2))", "note": "4f7/2 of Hf in Hf(NMe2)4, bonded to 4 N, and to 2 Ge of the surface; counted from free Hf(NMe2)4's Hf bonded to 4 N; its own record has a doubt; its sort is unchecked against measurements. Its energy was slow to settle, probably as electrons drifted into a level that the hole pulls down, so every functional's value may include some or all of that transfer.", "HSE06": 0.81, "PBEsol": 0.74}]}, {"quantity": "N 1s binding energy from the clean face's vacuum level, in eV", "methods_and_checks": ["Plane-wave PAW DFT in VASP 6.6.1, as the difference of total energies with and without a core hole, corrected on a surface for the hole's periodic images. Each functional takes the same structure, which r²SCAN+rVV10 in our DFT code relaxed, mostly from a learned potential's proposal. Each element's binding energies are tied to one measured line, so the functionals' agreement on their size shows little, and it's their changes between members that test them. The runs have a frozen core, and on our test molecules r²SCAN's 2p shifts of Al, Si, P and S were on average 6 to 7% larger than all-electron PySCF's, by up to 0.6 eV, and some metals' were off by as large a share or more. A small shift whose initial- and final-state parts nearly cancel can be off by a larger one. A member with unlike atoms of an element gives the sort that its note names. Unless the quantity names an element, that atom can be of another element from one member to the next, as the one that binds comes first. Outside metals each face has its own zero, its vacuum level, so a change of binding energy between faces includes that of their potentials, and spectra wouldn't show it as it stands. Members can differ in their site and coverage, and their own records have the known errors."], "members": [{"member": "bare Si₀.₅Ge₀.₅(100), with buckled dimers (p(2×2))", "note": "1s of N in Hf(NMe2)4, bonded to 2 C and Hf, and to Si of the surface; its sort is unchecked against measurements", "r²SCAN": 404.26, "HSE06": 404.29, "PBEsol": 404.28}, {"member": "bare Ge(100), with buckled dimers (p(2×2))", "note": "1s of N in Hf(NMe2)4, bonded to 2 C and Hf, and to Ge of the surface; its sort is unchecked against measurements", "r²SCAN": 403.74, "HSE06": 403.76, "PBEsol": 403.82}], "agreement": {"margin": 0.1, "all methods": {"on_each_member's_sign": {"agree": 2, "disagree": 0}, "on_each_pair's_order": {"agree": 1, "disagree": 0}}, "HSE06 against r²SCAN": {"on_each_member's_sign": {"agree": 2, "disagree": 0}, "on_each_pair's_order": {"agree": 1, "disagree": 0}, "mean_difference": 0.025, "mean_absolute_difference_as_percent_of_the_mean_size": 0.0, "mean_absolute_difference_in_changes_between_members_as_percent_of_their_mean_size": 1.9}, "PBEsol against r²SCAN": {"on_each_member's_sign": {"agree": 2, "disagree": 0}, "on_each_pair's_order": {"agree": 1, "disagree": 0}, "mean_difference": 0.05, "mean_absolute_difference_as_percent_of_the_mean_size": 0.0, "mean_absolute_difference_in_changes_between_members_as_percent_of_their_mean_size": 11.5}}}, {"quantity": "shift from free Hf(NMe2)4's N bonded to 2 C and Hf, in eV", "methods_and_checks": ["Plane-wave PAW DFT in VASP 6.6.1, as the difference of total energies with and without a core hole, corrected on a surface for the hole's periodic images. Each functional takes the same structure, which r²SCAN+rVV10 in our DFT code relaxed, mostly from a learned potential's proposal. Each element's binding energies are tied to one measured line, so the functionals' agreement on their size shows little, and it's their changes between members that test them. The runs have a frozen core, and on our test molecules r²SCAN's 2p shifts of Al, Si, P and S were on average 6 to 7% larger than all-electron PySCF's, by up to 0.6 eV, and some metals' were off by as large a share or more. A small shift whose initial- and final-state parts nearly cancel can be off by a larger one. A member with unlike atoms of an element gives the sort that its note names. Unless the quantity names an element, that atom can be of another element from one member to the next, as the one that binds comes first. Outside metals each face has its own zero, its vacuum level, so a change of binding energy between faces includes that of their potentials, and spectra wouldn't show it as it stands. Members can differ in their site and coverage, and their own records have the known errors."], "members": [{"member": "bare Si₀.₅Ge₀.₅(100), with buckled dimers (p(2×2))", "note": "1s of N in Hf(NMe2)4, bonded to 2 C and Hf, and to Si of the surface; counted from free Hf(NMe2)4's N bonded to 2 C and Hf; its sort is unchecked against measurements", "r²SCAN": 1.3, "HSE06": 1.29, "PBEsol": 1.15}, {"member": "bare Ge(100), with buckled dimers (p(2×2))", "note": "1s of N in Hf(NMe2)4, bonded to 2 C and Hf, and to Ge of the surface; counted from free Hf(NMe2)4's N bonded to 2 C and Hf; its sort is unchecked against measurements", "r²SCAN": 0.79, "HSE06": 0.76, "PBEsol": 0.69}], "agreement": {"margin": 0.1, "all methods": {"on_each_member's_sign": {"agree": 2, "disagree": 0}, "on_each_pair's_order": {"agree": 1, "disagree": 0}}, "HSE06 against r²SCAN": {"on_each_member's_sign": {"agree": 2, "disagree": 0}, "on_each_pair's_order": {"agree": 1, "disagree": 0}, "mean_difference": -0.02, "mean_absolute_difference_as_percent_of_the_mean_size": 1.9, "mean_absolute_difference_in_changes_between_members_as_percent_of_their_mean_size": 3.9}, "PBEsol against r²SCAN": {"on_each_member's_sign": {"agree": 2, "disagree": 0}, "on_each_pair's_order": {"agree": 1, "disagree": 0}, "mean_difference": -0.125, "mean_absolute_difference_as_percent_of_the_mean_size": 12.0, "mean_absolute_difference_in_changes_between_members_as_percent_of_their_mean_size": 9.8}}}, {"quantity": "C 1s binding energy from the clean face's vacuum level, in eV", "methods_and_checks": ["Plane-wave PAW DFT in VASP 6.6.1, as the difference of total energies with and without a core hole, corrected on a surface for the hole's periodic images. Each functional takes the same structure, which r²SCAN+rVV10 in our DFT code relaxed, mostly from a learned potential's proposal. Each element's binding energies are tied to one measured line, so the functionals' agreement on their size shows little, and it's their changes between members that test them. The runs have a frozen core, and on our test molecules r²SCAN's 2p shifts of Al, Si, P and S were on average 6 to 7% larger than all-electron PySCF's, by up to 0.6 eV, and some metals' were off by as large a share or more. A small shift whose initial- and final-state parts nearly cancel can be off by a larger one. A member with unlike atoms of an element gives the sort that its note names. Unless the quantity names an element, that atom can be of another element from one member to the next, as the one that binds comes first. Outside metals each face has its own zero, its vacuum level, so a change of binding energy between faces includes that of their potentials, and spectra wouldn't show it as it stands. Members can differ in their site and coverage, and their own records have the known errors."], "members": [{"member": "bare Si₀.₅Ge₀.₅(100), with buckled dimers (p(2×2))", "note": "1s of C in Hf(NMe2)4, bonded to 3 H and N; its sort is unchecked against measurements", "r²SCAN": 290.9, "HSE06": 290.85, "PBEsol": 290.8}, {"member": "bare Ge(100), with buckled dimers (p(2×2))", "note": "1s of C in Hf(NMe2)4, bonded to 3 H and N; its sort is unchecked against measurements", "r²SCAN": 290.92, "HSE06": 290.87, "PBEsol": 290.86}], "agreement": {"margin": 0.1, "all methods": {"on_each_member's_sign": {"agree": 2, "disagree": 0}, "on_each_pair's_order": {"agree": 0, "disagree": 0, "too_close_to_tell": 1}}, "HSE06 against r²SCAN": {"on_each_member's_sign": {"agree": 2, "disagree": 0}, "on_each_pair's_order": {"agree": 0, "disagree": 0, "too_close_to_tell": 1}, "mean_difference": -0.05, "mean_absolute_difference_as_percent_of_the_mean_size": 0.0, "mean_absolute_difference_in_changes_between_members_as_percent_of_their_mean_size": null}, "PBEsol against r²SCAN": {"on_each_member's_sign": {"agree": 2, "disagree": 0}, "on_each_pair's_order": {"agree": 0, "disagree": 0, "too_close_to_tell": 1}, "mean_difference": -0.08, "mean_absolute_difference_as_percent_of_the_mean_size": 0.0, "mean_absolute_difference_in_changes_between_members_as_percent_of_their_mean_size": null}}}, {"quantity": "shift from free Hf(NMe2)4's C bonded to 3 H and N, in eV", "methods_and_checks": ["Plane-wave PAW DFT in VASP 6.6.1, as the difference of total energies with and without a core hole, corrected on a surface for the hole's periodic images. Each functional takes the same structure, which r²SCAN+rVV10 in our DFT code relaxed, mostly from a learned potential's proposal. Each element's binding energies are tied to one measured line, so the functionals' agreement on their size shows little, and it's their changes between members that test them. The runs have a frozen core, and on our test molecules r²SCAN's 2p shifts of Al, Si, P and S were on average 6 to 7% larger than all-electron PySCF's, by up to 0.6 eV, and some metals' were off by as large a share or more. A small shift whose initial- and final-state parts nearly cancel can be off by a larger one. A member with unlike atoms of an element gives the sort that its note names. Unless the quantity names an element, that atom can be of another element from one member to the next, as the one that binds comes first. Outside metals each face has its own zero, its vacuum level, so a change of binding energy between faces includes that of their potentials, and spectra wouldn't show it as it stands. Members can differ in their site and coverage, and their own records have the known errors."], "members": [{"member": "bare Si₀.₅Ge₀.₅(100), with buckled dimers (p(2×2))", "note": "1s of C in Hf(NMe2)4, bonded to 3 H and N; counted from free Hf(NMe2)4's C bonded to 3 H and N (the mean of 8 such atoms, at 290.92 eV in r²SCAN, which lie from 290.85 to 290.98); its sort is unchecked against measurements", "r²SCAN": -0.02, "HSE06": -0.09, "PBEsol": -0.09}, {"member": "bare Ge(100), with buckled dimers (p(2×2))", "note": "1s of C in Hf(NMe2)4, bonded to 3 H and N; counted from free Hf(NMe2)4's C bonded to 3 H and N (the mean of 8 such atoms, at 290.92 eV in r²SCAN, which lie from 290.85 to 290.98); its sort is unchecked against measurements", "r²SCAN": 0.01, "HSE06": -0.07, "PBEsol": -0.03}], "agreement": {"margin": 0.1, "all methods": {"on_each_member's_sign": {"agree": 0, "disagree": 0, "too_close_to_tell": 2}, "on_each_pair's_order": {"agree": 0, "disagree": 0, "too_close_to_tell": 1}}, "HSE06 against r²SCAN": {"on_each_member's_sign": {"agree": 0, "disagree": 0, "too_close_to_tell": 2}, "on_each_pair's_order": {"agree": 0, "disagree": 0, "too_close_to_tell": 1}, "mean_difference": -0.075, "mean_absolute_difference_as_percent_of_the_mean_size": null, "mean_absolute_difference_in_changes_between_members_as_percent_of_their_mean_size": null}, "PBEsol against r²SCAN": {"on_each_member's_sign": {"agree": 0, "disagree": 0, "too_close_to_tell": 2}, "on_each_pair's_order": {"agree": 0, "disagree": 0, "too_close_to_tell": 1}, "mean_difference": -0.055, "mean_absolute_difference_as_percent_of_the_mean_size": null, "mean_absolute_difference_in_changes_between_members_as_percent_of_their_mean_size": null}}}, {"quantity": "shift from the substrate's own line, of a surface atom that the species has changed, in eV", "methods_and_checks": ["Plane-wave PAW DFT in VASP 6.6.1, as the difference of total energies with and without a core hole, corrected on a surface for the hole's periodic images. Each functional takes the same structure, which r²SCAN+rVV10 in our DFT code relaxed, mostly from a learned potential's proposal. Each element's binding energies are tied to one measured line, so the functionals' agreement on their size shows little, and it's their changes between members that test them. The runs have a frozen core, and on our test molecules r²SCAN's 2p shifts of Al, Si, P and S were on average 6 to 7% larger than all-electron PySCF's, by up to 0.6 eV, and some metals' were off by as large a share or more. A small shift whose initial- and final-state parts nearly cancel can be off by a larger one. A member with unlike atoms of an element gives the sort that its note names. Unless the quantity names an element, that atom can be of another element from one member to the next, as the one that binds comes first. Outside metals each face has its own zero, its vacuum level, so a change of binding energy between faces includes that of their potentials, and spectra wouldn't show it as it stands. Members can differ in their site and coverage, and their own records have the known errors."], "members": [{"member": "bare Si₀.₅Ge₀.₅(100), with buckled dimers (p(2×2))", "note": "2p3/2 of surface Si bonded to 2 Si and Ge, and to N of the species; its sort is unchecked against measurements", "r²SCAN": 0.46, "HSE06": 0.5, "PBEsol": 0.39}, {"member": "bare Ge(100), with buckled dimers (p(2×2))", "note": "3d5/2 of surface Ge bonded to 3 Ge, and to N of the species; its sort is unchecked against measurements", "r²SCAN": 0.17, "HSE06": 0.2, "PBEsol": 0.14}], "agreement": {"margin": 0.1, "all methods": {"on_each_member's_sign": {"agree": 2, "disagree": 0}, "on_each_pair's_order": {"agree": 1, "disagree": 0}}, "HSE06 against r²SCAN": {"on_each_member's_sign": {"agree": 2, "disagree": 0}, "on_each_pair's_order": {"agree": 1, "disagree": 0}, "mean_difference": 0.035, "mean_absolute_difference_as_percent_of_the_mean_size": 11.1, "mean_absolute_difference_in_changes_between_members_as_percent_of_their_mean_size": 3.4}, "PBEsol against r²SCAN": {"on_each_member's_sign": {"agree": 2, "disagree": 0}, "on_each_pair's_order": {"agree": 1, "disagree": 0}, "mean_difference": -0.05, "mean_absolute_difference_as_percent_of_the_mean_size": 15.9, "mean_absolute_difference_in_changes_between_members_as_percent_of_their_mean_size": 13.8}}}]}